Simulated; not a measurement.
{"formula": "Sr2ScMoO6", "space_group": "P-1", "property": "effective masses", "method": {"name": "r²SCAN+U without spin–orbit coupling or phonons, as the bare bands' conductivity masses, averaged over each edge's carriers at 300 K", "program": "The DFT code and BoltzTraP2 26.3.1"}, "notes": ["A carrier's mass is the harmonic mean over directions.", "The distance to the next band is the least at one k-point, among the states within 0.1 eV of the edge.", "The moments are held in their order, which a real crystal may have lost at 300 K. Another order, even of nearly the same energy, can halve or double a heavy mass.", "Values are capped at 50 mₑ. A heavier mass is only rough, and the interpolation's noise can make it far too light.", "These masses can depend strongly on the U, and with the same U two codes differed by a quarter in one of our tests. Real carriers in such a crystal may hop as small polarons, which are left out.", "The remaining notes are on the crystal's structure and ground state.", "The gap in r²SCAN+U may be too narrow, but a U on Mo or W can also open a gap in a crystal that is really a metal.", "r²SCAN+U can choose the wrong magnetic order, or give one to a crystal that really has none.", "A U can give moments to a compound with one d electron that really has none, as it does the metal SrVO₃, and VO₂, whose ions really pair.", "With a U, an order of the d orbitals can distort a crystal far more than it really does."], "caution": "Some of these results are doubtful; see the notes after them.", "structure": {"cell": {"a": 5.636, "b": 5.644, "c": 5.658, "alpha": 119.3, "beta": 118.97, "gamma": 91.26}, "sites": [["Sr", "2i", 0.2431, 0.7513, 0.4932], ["Sc", "1a", 0, 0, 0], ["Mo", "1e", 0.5, 0.5, 0], ["O", "2i", 0.2139, 0.7048, 0.9982], ["O", "2i", 0.2278, 0.2248, 0.509], ["O", "2i", 0.3254, 0.2499, 0.0494]], "relaxed_in": "r²SCAN+U (U = 2.7 eV on Mo)", "starting_structure": "a calculated one from the Open Quantum Materials Database"}, "values": {"electron_mass_mₑ": 1.0, "electron_masses_by_direction_mₑ": {"at 19° from c": 0.65, "at 21° from [111]": 0.7, "along [1−10]": "over 50"}, "electron_density_of_states_mass_mₑ": 1.9, "effective_density_of_conduction_states_at_300_K_per_cm3": 6.7e+19, "distance_to_the_next_conduction_band_of_its_spin_eV": 0.11, "hole_mass_mₑ": 5.9, "hole_masses_by_direction_mₑ": {"at 20° from [011]": 3.2, "at 20° from [101]": 5.5, "at 2° from [110]": "over 50"}, "hole_density_of_states_mass_mₑ": 15, "effective_density_of_valence_states_at_300_K_per_cm3": 1.5e+21, "distance_to_the_next_valence_band_of_its_spin_eV": 1.55}, "ground_state": {"method": "r²SCAN+U", "program": "dft", "energy_above_hull_meV_per_atom": 0, "magnetic_order": "antiferromagnetic"}, "notes_on_the_results": {"notes": ["Electrons: 0.65 mₑ at 19° from c, 0.70 at 21° from [111] and 84 along [1−10], with a harmonic mean of 1.01. Their density-of-states mass, with all bands and valleys, is 1.93 mₑ. At the edge's own wavevector, the next band of its spin lies 0.21 eV higher. Among the states within 0.1 eV of the edge, that vertical distance falls to about 0.11 eV.", "Holes: 3.20 mₑ at 20° from [011], 5.47 at 20° from [101] and 86 at 2° from [110], with a harmonic mean of 5.92. Their density-of-states mass, with all bands and valleys, is 15.1 mₑ. At the edge's own wavevector, the next band of its spin lies 1.91 eV lower. Among the states within 0.1 eV of the edge, that vertical distance falls to about 1.55 eV.", "The magnetic cell is twice as large as the crystal's primitive cell. That folds the bands, so the next band can be the same one, brought from another wavevector.", "The remaining notes are on the crystal's structure and ground state.", "The crystal's relaxation began in space group Fm-3m with 10 atoms in the primitive cell, and didn't keep that symmetry."], "on_the_method": {"known_error": "We have no test on magnets or on bands as narrow as its holes', whose masses depend strongly on the functional and the U, and whose real carriers often hop as small polarons."}}, "run_times": {"this_property": ["r²SCAN+U single point with band energies, 5 runs (20 atoms, 192 k-points, spin-polarised): from 28 s (bands at 110 k-points) to 2.2 min (bands at 308 k-points) on 16 vCPUs, summing to 6.8 min.", "BoltzTraP2, band interpolation and Boltzmann transport (20 atoms, 8 bands, 640 irreducible k-points): 7 s on 4 vCPUs (AMD EPYC).", "Together these used 1.8 vCPU-hours."]}}